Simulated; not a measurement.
{"formula": "TiAuIn", "space_group": "P6_3/mmc", "property": "electric field gradients and quadrupole couplings", "method": {"name": "r²SCAN", "program": "dft", "known_error": "These runs use the DFT code's usual PAW data, as the ground state did."}, "notes": ["The gradients are for atoms at rest. Vzz is the tensor's principal value of largest size. A coupling is the size of eQVzz/h, for the isotope's tabulated quadrupole moment Q (Stone, IAEA, INDC(NDS)-0833, 2021).", "Spin–orbit coupling is left out, which can move the gradients at and beside Au and In. In our tests it moved some heavy elements' by next to nothing, and Bi's in Bi₂Se₃ by over half.", "The gradients are those of the magnetic state, whose order, uneven filling of the orbitals or slight distortion can give a site a gradient or an asymmetry that the structure's symmetry forbids. Where it makes a site's atoms differ, the largest is given. An NQR line leaves out the hyperfine field of that order, which would split it.", "The remaining notes are on the crystal's structure and ground state.", "r²SCAN can give a metal moments that are too large, or that the real one lacks, and can choose the wrong order."], "caution": "Some of these results are doubtful; see the notes after them.", "values": {"sites": {"Ti": {"Vzz_1e21_V_per_m2": -3.76, "asymmetry": 0.18, "isotope": "49Ti", "quadrupole_coupling_size_MHz": 22.4, "highest_NQR_line_MHz": 4.79}, "Au": {"Vzz_1e21_V_per_m2": 18.2, "asymmetry": 0.13, "Vzz_axis": "along c (towards a neighbouring In)", "isotope": "197Au", "quadrupole_coupling_size_MHz": 241, "highest_NQR_line_MHz": 121}, "In": {"Vzz_1e21_V_per_m2": 16.1, "asymmetry": 0.01, "isotope": "115In", "quadrupole_coupling_size_MHz": 300, "highest_NQR_line_MHz": 50.1}}}, "structure": {"cell": {"a": 4.663, "c": 5.998}, "sites": [["Ti", "2a", 0, 0, 0], ["Au", "2c", "1/3", "2/3", 0.25], ["In", "2d", "1/3", "2/3", 0.75]], "relaxed_in": "r²SCAN", "starting_structure": "a calculated one from the Alexandria database"}, "ground_state": {"method": "r²SCAN", "program": "dft", "energy_above_hull_meV_per_atom": 46, "magnetic_order": "antiferromagnetic"}, "notes_on_the_results": {"notes": ["By Löwdin's projections in the DFT code, Au's d orbitals hold 9.59 electrons, and dxy + dx²−y² − (dxz + dyz)/2 − dz² is −0.04, with z along the axis of Vzz. These counts move charge from anions to cations, so they compare only between sites with like neighbours, and to about 0.03 electron. A positive imbalance makes Vzz more positive, but uneven p orbitals, which aren't counted, often outweigh it.", "The gradient at Au is less sure than the known error says. Those of linear gold(I) were 11 to 38% too small, and those of square-planar gold(III) up to 1.9 mm/s off, most of all where the measured one is near zero.", "At Ti and In, a coarser mesh of k-points may change the gradient by up to a quarter, or by 0.04 × 10²¹ V/m² where it is small.", "The remaining notes are on the crystal's structure and ground state.", "Another structure of this formula, one built by analogy with a form of ZrAuIn, in space group F-43m, lies 42 meV per atom below the crystal.", "In its magnetic order, a distortion strains the crystal by up to 1.3% and shifts atoms by up to 0.05 Å, which is averaged out in the structure that is given."]}, "run_times": {"this_property": ["r²SCAN single point with electric field gradients (12 atoms, 840 k-points, spin-polarised): 80 s on 16 vCPUs (Intel Xeon).", "r²SCAN single point with electric field gradients on a coarser k-mesh as a check (12 atoms, 400 k-points, spin-polarised): 77 s on 4 vCPUs (Intel Xeon).", "r²SCAN single point (12 atoms, 400 k-points, spin-polarised): 28 s on 16 vCPUs (AMD EPYC).", "Together these used 34 vCPU-minutes."]}}